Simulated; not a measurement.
{"formula": "MgTiSiO5", "space_group": "Cc", "property": "relaxed structure and formation energy", "method": {"name": "r²SCAN", "program": "dft", "known_error": "On oxides and halides in our tests, it missed measured formation enthalpies by 0.07 eV per atom and volumes by 1% on average. Its competing phases and elements may have used one too. Put on one zero, their energies agreed within 0.13 meV per atom in nine of ten, but about one magnetic run in fifty ended in another state."}, "notes": ["The hull is built from a list of measured and predicted phases of these elements, in the same method. Most of those were relaxed by a learned potential and then loosely by DFT, which in a few left the potential's cell as it was.", "In our tests the cohesive energies of 22 transition metals missed by 0.4 eV per atom on average, and a compound carries its elements' errors in proportion.", "A label such as O1 counts that element's sites, in the structure's order.", "The formation energy is relative to hcp Mg, ω-Ti (lower in r²SCAN than its usual form), diamond Si and O₂ molecules.", "The relaxed crystal is itself among the listed phases, one from the Materials Project.", "In a wide-gap oxide of Ti, V, Nb, Ta, Mo or W, the gap in r²SCAN is typically 0 to 15% below the measured edge of absorption, by our tests."], "caution": "Some of these results are doubtful; see the notes after them.", "structure": {"cell": {"a": 6.817, "b": 8.139, "c": 7.076, "beta": 115.12}, "sites": [["Mg", "4a", 0, 0.1771, 0], ["Ti", "4a", 0.0668, 0.5108, 0.3018], ["Si", "4a", 0.0835, 0.1583, 0.5641], ["O", "4a", 0.0221, 0.2549, 0.7336], ["O", "4a", 0.0647, 0.4149, 0.0656], ["O", "4a", 0.1728, 0.2883, 0.4447], ["O", "4a", 0.2486, 0.0078, 0.681], ["O", "4a", 0.3795, 0.447, 0.901]], "relaxed_in": "r²SCAN", "before_relaxation": {"source": "a calculated one from the Alexandria database", "space_group": "Cc", "cell": {"a": 7.137, "b": 8.23, "c": 7.318, "beta": 116.19}, "sites": [["Mg", "4a", 0, 0.2032, 0], ["Ti", "4a", 0.1197, 0.4959, 0.3482], ["Si", "4a", 0.1375, 0.1567, 0.6239], ["O", "4a", 0.0748, 0.2695, 0.7756], ["O", "4a", 0.1341, 0.4127, 0.1261], ["O", "4a", 0.2118, 0.2768, 0.488], ["O", "4a", 0.3345, 0.039, 0.7655], ["O", "4a", 0.448, 0.4665, 0.9861]]}}, "values": {"formation_energy_eV_per_atom": -3.104, "energy_above_hull_meV_per_atom": 62, "cohesive_energy_eV_per_atom": 6.26, "band_gap_eV": 3.45, "gap_is_direct": false, "least_direct_gap_eV": 3.49, "density_g_per_cm3": 3.37, "volume_Å3_per_atom": 11.11, "magnetic_order": "none", "dimensions_of_bonding": 3, "is_polar": true, "nearest_neighbours_Å": {"Si–O": 1.62, "Ti–O": 1.84, "Mg–O": 2.0}, "neighbours": {"Mg": "5 O at 2.00 to 2.22 Å", "Ti": "6 O at 1.84 to 2.05 Å [TiO₆ octahedron, uneven bonds, angles 83 to 104°]", "Si": "4 O (1 at 1.62 and 3 at 1.63 Å) [SiO₄ tetrahedron, angles 99 to 115°]", "O1, O3, O4 and O5": "1 Si at 1.62 to 1.63 Å, 1 Ti at 1.96 to 2.05 Å and 1 Mg at 2.05 to 2.22 Å", "O2": "2 Ti at 1.84 and 1.97 Å and 1 Mg at 2.00 Å"}, "shortest_distances_of_other_pairs_Å": {"Mg–Si": 2.79, "Mg–Ti": 3.03, "Ti–Si": 3.2, "Ti–Ti": 3.54, "Mg–Mg": 3.91}, "lowest_mixture_of_other_formulas": [{"formula": "MgSiO3", "space_group": "P2_1/c", "share_of_atoms": 0.625, "formation_energy_eV_per_atom": -3.069, "structure_is_from": "the Materials Project"}, {"formula": "TiO2", "space_group": "I4_1/amd", "share_of_atoms": 0.375, "formation_energy_eV_per_atom": -3.326, "structure_is_from": "the Materials Project"}], "energy_above_that_mixture_meV_per_atom": 62}, "notes_on_the_results": {"notes": ["DFT reaches this structure both by itself and after a learned potential has taken the relaxation's first steps. No distortion of lower symmetry was looked for, except any that an order of spins or orbitals brings, so the crystal may be unstable against one.", "The crystal's relaxation moved far from the starting structure.", "Through its 5 O, Mg shares edges with 2 Ti and 1 Si, and corners with 2 Ti and 2 Si. Through its 6 O, Ti shares edges with 2 Mg, and corners with 2 Mg, 2 Ti (Ti–O–Ti 137°) and 4 Si. Through its 4 O, Si shares an edge with 1 Mg, and corners with 2 Mg and 4 Ti.", "The TiO₂ in the mixture lies 14 meV per atom below its usual form, which is in space group P4_2/mnm (COD 9001681).", "Another structure of this formula, one from the Materials Project in space group P1, lies 5 meV per atom below the crystal, which counts as a tie, and its volume is about 5% smaller.", "No moments survive from a start with parallel spins.", "The band gap is indirect, from a point near k = (0.31, 0.06, −0.01) to Γ. The least direct gap lies at a point near k = (0.19, 0, 0.05). Here k is in the reciprocal axes of the conventional cell."]}, "run_times": {"relaxation_and_ground_state": ["The learned potential PET-MAD, first guess at the structure, which DFT may not use (16 atoms): 22 s on 4 vCPUs (AMD EPYC).", "r²SCAN single point, 2 runs (16 atoms, spin-polarised): 18 s (48 k-points) and 22 s (63 k-points) on 4 vCPUs.", "r²SCAN single point (16 atoms, 245 k-points): 12 s on 16 vCPUs (AMD EPYC).", "r²SCAN relaxation (16 atoms, 63 k-points, 6 steps): 11 s on 16 vCPUs (AMD EPYC).", "r²SCAN relaxation (16 atoms, 32 k-points, 10 steps): 25 s on 4 vCPUs (Intel Xeon).", "r²SCAN single point with band energies (16 atoms, 63 k-points, bands at 90 k-points): 11 s on 16 vCPUs (AMD EPYC).", "r²SCAN single point with band energies (16 atoms, 63 k-points, bands at 54 k-points): 26 s on 4 vCPUs (AMD EPYC).", "Together these used 17 vCPU-minutes."]}}